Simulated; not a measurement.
{"series": "Bi on C's site in different crystals, at a charge of +1, as a scatterer of heat", "what_changes": "the host, in order of its own conductivity", "about": "These values are gathered from the members' own records, and the series may have further members that aren't given here. A pair of members is compared in the methods that have both. The methods disagree on it if two put it in opposite orders, each by more than any stated margin, and it's otherwise too close to tell if one is within that margin. Signs are counted likewise. A percentage is null where the mean size is within the margin. Agreement between methods doesn't show that they're right.", "quantities": [{"quantity": "the thermal resistivity that 1e20 defects per cm³ add at 300 K, in m K/kW", "methods_and_checks": ["Each value is from VASP's force constants in that method, our T-matrix for one defect, and phono3py's Boltzmann equation, with our own sum over the three lowest branches. HSE06 and PBEsol take part of their force constants from r²SCAN, so the three aren't independent. Scattering by free carriers is left out, and for dopants that give them the measured added resistivity is typically four times r²SCAN's. For other impurities r²SCAN's is typically off by a factor of 1.6, either way. Both missed our pass mark of 1.5. Defects nearly always lower the conductivity, so the tally of signs says little here."], "members": [{"member": "4H-SiC", "note": "It's at 2b (0.3333, 0.6667, 0.4381).", "r²SCAN": 6.41, "HSE06": 6.32, "PBEsol": 6.59}, {"member": "3C-SiC", "r²SCAN": 5.44, "HSE06": 5.35, "PBEsol": 5.61}, {"member": "diamond", "r²SCAN": 2.06, "HSE06": 1.91, "PBEsol": 1.99}], "agreement": {"all methods": {"on_each_member's_sign": {"agree": 3, "disagree": 0}, "on_each_pair's_order": {"agree": 3, "disagree": 0}}, "HSE06 against r²SCAN": {"on_each_member's_sign": {"agree": 3, "disagree": 0}, "on_each_pair's_order": {"agree": 3, "disagree": 0}, "mean_difference": -0.11, "mean_absolute_difference_as_percent_of_the_mean_size": 2.4, "mean_absolute_difference_in_changes_between_members_as_percent_of_their_mean_size": 1.4}, "PBEsol against r²SCAN": {"on_each_member's_sign": {"agree": 3, "disagree": 0}, "on_each_pair's_order": {"agree": 3, "disagree": 0}, "mean_difference": 0.0933, "mean_absolute_difference_as_percent_of_the_mean_size": 3.0, "mean_absolute_difference_in_changes_between_members_as_percent_of_their_mean_size": 5.7}}}, {"quantity": "the fall in the conductivity, as a mean over directions, at 300 K with 1e20 defects per cm³, in per cent", "methods_and_checks": ["Each value is from VASP's force constants in that method, our T-matrix for one defect, and phono3py's Boltzmann equation, with our own sum over the three lowest branches. HSE06 and PBEsol take part of their force constants from r²SCAN, so the three aren't independent. Scattering by free carriers is left out, and for dopants that give them the measured added resistivity is typically four times r²SCAN's. For other impurities r²SCAN's is typically off by a factor of 1.6, either way. Both missed our pass mark of 1.5. Defects nearly always lower the conductivity, so the tally of signs says little here."], "members": [{"member": "4H-SiC", "note": "It's at 2b (0.3333, 0.6667, 0.4381).", "r²SCAN": 72.5, "HSE06": 74.1, "PBEsol": 73.2}, {"member": "3C-SiC", "r²SCAN": 72.2, "HSE06": 73.4, "PBEsol": 72.2}, {"member": "diamond", "r²SCAN": 82.2, "HSE06": 82.7, "PBEsol": 81.6}], "agreement": {"margin": 1.0, "all methods": {"on_each_member's_sign": {"agree": 3, "disagree": 0}, "on_each_pair's_order": {"agree": 2, "disagree": 0, "too_close_to_tell": 1}}, "HSE06 against r²SCAN": {"on_each_member's_sign": {"agree": 3, "disagree": 0}, "on_each_pair's_order": {"agree": 2, "disagree": 0, "too_close_to_tell": 1}, "mean_difference": 1.1, "mean_absolute_difference_as_percent_of_the_mean_size": 1.5, "mean_absolute_difference_in_changes_between_members_as_percent_of_their_mean_size": 11.0}, "PBEsol against r²SCAN": {"on_each_member's_sign": {"agree": 3, "disagree": 0}, "on_each_pair's_order": {"agree": 2, "disagree": 0, "too_close_to_tell": 1}, "mean_difference": 0.0333, "mean_absolute_difference_as_percent_of_the_mean_size": 0.6, "mean_absolute_difference_in_changes_between_members_as_percent_of_their_mean_size": 13.0}}}, {"quantity": "the guest's mean stiffness against being moved alone, as a change in per cent from that of the atom that it replaces", "methods_and_checks": ["Each value is from VASP's force constants in that method, our T-matrix for one defect, and phono3py's Boltzmann equation, with our own sum over the three lowest branches. HSE06 and PBEsol take part of their force constants from r²SCAN, so the three aren't independent. Scattering by free carriers is left out, and for dopants that give them the measured added resistivity is typically four times r²SCAN's. For other impurities r²SCAN's is typically off by a factor of 1.6, either way. Both missed our pass mark of 1.5."], "members": [{"member": "4H-SiC", "note": "It's at 2b (0.3333, 0.6667, 0.4381).", "r²SCAN": 10.0, "HSE06": 7.0, "PBEsol": 4.0}, {"member": "3C-SiC", "r²SCAN": 8.0, "HSE06": 6.0, "PBEsol": 3.0}, {"member": "diamond", "r²SCAN": 23.0, "HSE06": 21.0, "PBEsol": 23.0}], "agreement": {"margin": 2.0, "all methods": {"on_each_member's_sign": {"agree": 3, "disagree": 0}, "on_each_pair's_order": {"agree": 2, "disagree": 0, "too_close_to_tell": 1}}, "HSE06 against r²SCAN": {"on_each_member's_sign": {"agree": 3, "disagree": 0}, "on_each_pair's_order": {"agree": 2, "disagree": 0, "too_close_to_tell": 1}, "mean_difference": -2.33, "mean_absolute_difference_as_percent_of_the_mean_size": 17.1, "mean_absolute_difference_in_changes_between_members_as_percent_of_their_mean_size": 6.7}, "PBEsol against r²SCAN": {"on_each_member's_sign": {"agree": 3, "disagree": 0}, "on_each_pair's_order": {"agree": 2, "disagree": 0, "too_close_to_tell": 1}, "mean_difference": -3.67, "mean_absolute_difference_as_percent_of_the_mean_size": 26.8, "mean_absolute_difference_in_changes_between_members_as_percent_of_their_mean_size": 40.0}}}]}